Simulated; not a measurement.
{"formula": "Ag2HgI4", "space_group": "P-42m", "property": "point defect", "of": {"defect": "interstitial Ag"}, "method": {"name": "HSE06 supercell at one k-point, with the atoms held where r²SCAN+rVV10 left them after a search in PBEsol, and corrected for its size", "program": "VASP 6.6.1, with our DFT code for the band gap and the permittivities, and pydefect 0.10.1 for the correction"}, "notes": ["Charges from +3 to −1 were calculated, in a supercell of 56 atoms whose images lie 12.7 Å apart. There, at one mean-value k-point, away from Γ, VASP relaxed eleven defect structures with PBEsol, and then, with r²SCAN+rVV10, the best at each charge that the defect held. A relaxation stops, often at its first step in the second functional, once it is predicted to gain under 4 meV more in the first or 8 meV in the second, and that gain is counted. One that runs out of steps may have up to 50 meV left. The size correction (after Kumagai and Oba) uses a static permittivity of 8.7 to 9.2 by axis.", "Where Ag has a partly filled d or f shell, its levels are less sure, since its structures and spins come from semilocal functionals, and a hybrid too can misplace such a shell.", "Only its likeliest places were calculated, so a lower one may have been missed. Only the nearest neighbours are listed, so longer bonds may be left out.", "The remaining notes are on the crystal's structure and ground state.", "r²SCAN+rVV10 puts Cu's and Ag's filled d levels too high, so such a compound's gap is typically 1 to 2 eV too narrow, and can close.", "With spin–orbit coupling a gap in r²SCAN+rVV10 is usually too narrow, so it needn't be nearer the real one than the gap without."], "caution": "Some of these results are doubtful; see the notes after them.", "structure": {"cell": {"a": 6.369, "c": 6.322}, "sites": [["Ag", "2e", 0.5, 0, 0], ["Hg", "1b", 0.5, 0.5, 0.5], ["I", "4n", 0.2319, 0.2319, 0.2668]], "relaxed_in": "r²SCAN+rVV10", "starting_structure": "a calculated one from the Materials Project"}, "values": {"host_band_gap_eV": 2.03, "stable_charges": [1, 0], "further_charges_may_be_stable": true, "transition_levels": [{"charges": "+1/0", "above_valence_band_eV": null, "below_conduction_band_eV": null}]}, "ground_state": {"method": "r²SCAN+rVV10", "program": "our DFT code", "energy_above_hull_meV_per_atom": 9, "magnetic_order": "none"}, "notes_on_the_results": {"notes": ["VASP then ran HSE06 on four of the defect's structures and on the perfect cell, with the atoms held. Those are the states that were stable in r²SCAN or might become so, with any other spin that lay lowest in PBEsol but that neither of the two could hold, and the hybrid hasn't tested any other charge. The valence-band top is the perfect cell's highest level, moved by r²SCAN's step from its k-point to the true top, and the gap of 2.0 eV is HSE06's by our DFT code. These values leave out spin–orbit coupling, which narrows the ground state's gap by 0.22 eV.", "As the Fermi level rises through the gap, the defect's charge goes from +1 to 0. (+1/0) isn't settled: at a charge of 0, the study in r²SCAN, with self-interaction taken out, traps its electron, and the hybrid binds it less than that study does, and by under 0.6 eV if at all, on a structure from that study. It isn't known whether the defect can turn negative.", "Counting from the valence-band top, the study from r²SCAN+rVV10's energies, in the same gap, has (+1/0) at 1.65 eV; (0/−1) unsettled at 1.92 eV. That study's energy at a charge of 0 isn't plain r²SCAN's, whose self-interaction tends to spread a carrier. The trapped electron's energy is taken from its orbital, as calculated in the same structure without that carrier. Not all of that study's levels are settled.", "At a charge of +1, it has 4 I at 2.85 Å.", "With self-interaction taken out, the study in r²SCAN traps an electron 0.38 eV from the conduction-band bottom, at a charge of 0. Methods can differ by half an eV or more on such a carrier, even on one structure.", "These further numbers aren't settled. A state at a charge of 0 isn't counted, since a carrier is bound less than in r²SCAN with its self-interaction taken out. If it is counted, then by HSE06's own states, at +1, 0 and −1, (+1/0) lies 0.08 eV inside the conduction band.", "Another form of this crystal is 4 meV per atom lower, so this one may be unstable to a distortion that this supercell can't hold."], "on_the_method": {"known_error": "This sort of defect wasn't checked systematically, but donors' levels deeper than 0.1 eV were 0.3 eV from measured ones on average, and anion vacancies' 0.5 eV."}}, "run_times": {"this_property": ["Our DFT code, r²SCAN single point, 2 runs (7 atoms): 8 s (36 k-points) and 16 s (150 k-points) on 4 vCPUs (AMD EPYC).", "Our DFT code, r²SCAN single point with band energies, 2 runs (7 atoms, 36 k-points): 8 s (bands at 3 k-points) and 19 s (bands at 46 k-points) on 4 vCPUs (AMD EPYC).", "Our DFT code, HSE06 single point with band energies (7 atoms, 54 k-points, bands at 2 k-points): 78 s on 16 vCPUs (Intel Xeon).", "Our DFT code, r²SCAN single point with band energies (7 atoms, 5×5×5 k-mesh, bands at 4 k-points): 14 s on 4 vCPUs (Intel Xeon).", "Our DFT code, r²SCAN DFPT Γ-point phonons, permittivity and Born charges with their ground state (7 atoms, 5×5×5 k-mesh, further k-points of its own for the field's response): 60 s on 16 vCPUs (Intel Xeon).", "pydefect, finite-size charge corrections, 19 runs: 2 to 5 s each on 4 vCPUs, summing to 45 s.", "Its runs, timed or not, include those on the perfect crystal, and the semilocal search for the defect's structures."]}}